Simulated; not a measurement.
{"formula": "Ni2ZnIn", "space_group": "Fm-3m", "property": "orbital make-up of the electronic states", "method": {"name": "r²SCAN, with Löwdin's projections of the states", "program": "our DFT code", "known_error": "In our tests on 61 crystals, our DFT code and VASP agreed within 0.05 eV on a centre and 1 point on a share nine times in ten, but another choice of orbitals often changes a share by 10 to 60% of itself, and typically moves a centre by 0.1 eV, or by 0.3 for an early metal's d and 0.7 for a metal's p."}, "notes": ["Our DFT code projects the states on free atoms' orbitals, made orthogonal by Löwdin's method, and our own script averages over energy, so counts and shares are approximate.", "A shell's centre is the mean energy of the middle 80% of its filled states, over all its element's atoms, and its marks are the means around their 10% and 90% points. Its count includes its share of the bonds, so a formally empty shell has one too.", "In our tests against measurement (in arXiv:1505.05245 and arXiv:2007.11150), r²SCAN put the d states of Zn and Cd 1.6 to 3.2 eV too high.", "Energies are from the Fermi level, and states are counted down to −12 eV, or −17 for Zn 3d, In 5s and In 5p. A shell may have gaps between its marks, so its centre is a mean and needn't be a level. Weight in a distant band can pull a mark far out, and the centre too.", "Densities of states are of both spins, and are converged to about 5%, except beside narrow peaks and in dips. Those at the Fermi level are averaged over about 0.1 eV, so beside a steep edge they take in its tail.", "The rest of the states lies in shells that aren't named, such as most elements' outer s, or in no orbital, as between the atoms. Most metals' empty p shells aren't projected on, so their neighbours' counts and shares take in part of that weight.", "These states are calculated without spin–orbit coupling, which would split In 5p."], "structure": {"cell": {"a": 5.981}, "sites": [["Ni", "8c", 0.25, 0.25, 0.25], ["Zn", "4a", 0, 0, 0], ["In", "4b", 0.5, 0.5, 0.5]], "relaxed_in": "r²SCAN", "starting_structure": "a calculated one from the Alexandria database"}, "values": {"filled_shells": {"Ni 3d": {"electrons_per_atom": 9.0, "centre_eV": -1.76, "lower_mark_eV": -3.1, "upper_mark_eV": -0.9}, "Zn 3d": {"electrons_per_atom": 10.0, "centre_eV": -7.5, "lower_mark_eV": -7.7, "upper_mark_eV": -7.1}, "In 5s": {"electrons_per_atom": 1.3, "centre_eV": -6.84, "lower_mark_eV": -9.4, "upper_mark_eV": -3.5}, "In 5p": {"electrons_per_atom": 2.9, "centre_eV": -3.96, "lower_mark_eV": -7.7, "upper_mark_eV": -1.2}}, "states_at_the_fermi_level_per_eV_per_atom": 0.51, "mean_states_per_eV_per_atom_in_ranges_from_the_fermi_level": {"−1.5 to 0 eV": 1.34, "−0.3 to 0 eV": 0.65, "0 to 0.3 eV": 0.45, "0 to 1.5 eV": 0.32}, "shares_at_the_fermi_level_percent": {"Ni 3d": 64, "In 5p": 19, "In 5s": 3, "Zn 3d": 1, "the rest": 14}, "states_at_the_fermi_level_per_eV_per_atom_of_its_element": {"Ni 3d": 0.65, "Zn 3d": 0.011, "In 5s": 0.056, "In 5p": 0.4}}, "ground_state": {"method": "r²SCAN", "program": "our DFT code", "energy_above_hull_meV_per_atom": 82, "magnetic_order": "none"}, "notes_on_the_results": {"notes": ["Within 1.5 eV of the Fermi level the density of states, per eV and atom and averaged over about 0.1 eV, is highest (4.23) at −1.30 eV. It stays above half of that from −1.93 to −1.12 eV, which reaches beyond those 1.5 eV. Within 1.5 eV of the Fermi level it is lowest (0.21) at the upper end of that range."]}, "run_times": {"this_property": ["Our DFT code, r²SCAN single point with density of states (4 atoms, 10×10×10 k-mesh, 19×19×19 k-mesh for the density of states): 19 s on 4 vCPUs (AMD EPYC)."]}}